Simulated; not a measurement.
{"material": "amorphous SiO₂/largely crystalline HfO₂ with an oxide layer of 75% U and 25% B", "family": "dipole layers between amorphous silica and largely crystalline hafnia", "design": {"dopant": "U", "codopant": "B", "share": 25}, "added_cations_1e14_per_cm2": {"B": 1.81, "U": 5.44}, "method": "Learned potentials made this structure. NEP89 quenched the two films, and PET-MAD relaxed them, and then, with every mass set to 25 u, melted the middle of the stack at 5000 K, held it at 3200 K for 4.5 ps, cooled it to 1400 K in 9 ps and then to 100 K, and relaxed it. r²SCAN at 500 eV (PAW, Γ point, dipole correction) then relaxed it for up to 12 steps, towards 0.12 eV/Å. Atoms tagged 0 stayed where the potentials put them, and those tagged 2 moved as one body. The undoped stacks' and crystalline oxides' values were calculated beforehand in the DFT code, with the same PAW files. A threshold shift is the vacuum step of a blank, which is the same stack with a layer of HfO₂, less this stack's.", "check_against_measurements": "This method missed its check: for six elements, differences between mean shifts were 0.32 V off, where 0.25 was allowed and predicting no change gives 0.44. That supports a large change's direction, and not its size. The other quantities are unchecked. No measured shift was compared for B. No measured shift was compared for U.", "limits": "There is no silicon channel, gate metal or fixed charge, and the layer was put at the interface by hand. The potentials have no explicit long-range electrostatics. PET-MAD's energies favour large dipoles more than r²SCAN's do, so it probably exaggerates differences between layers. The slab's free faces can set its gap. The melt's height is fixed by an assumed volume for each oxide, which the added thickness mostly repeats.", "note": "This is one small glass. Its step scatters from glass to glass by 0.6 to 1.2 V, depending on the layer, so only the mean of many is a prediction. A state's shares are as the DFT code divides it among the atoms, and another division would give other shares.", "zero_of_the_shifts": "The blank only adds HfO₂ to HfO₂, which should shift nothing, yet its vacuum step lies 0.26 ± 0.05 V from that of the stack with no layer, for an unknown cause. So the zero of these shifts is unsure by about that much, and those from the blank were mostly more negative than the measured ones.", "threshold_shift_of_all_cells_V": {"mean": -0.336, "standard_error": 0.064, "cells": 117, "mean_from_the_stack_with_no_layer": -0.076}, "r2SCAN": {"vacuum_step_hafnia_less_silica_eV": -0.632, "slab_gap_eV": 0.634, "highest_filled_state_shares": {"O": 0.94, "Si": 0.0, "Hf": 0.06, "U": 0.01, "B": 0.0}, "lowest_empty_state_shares": {"O": 0.1, "Si": 0.0, "Hf": 0.0, "U": 0.9, "B": 0.0}, "threshold_shift_V": -1.296, "largest_force_left_eV_per_angstrom": 0.076, "dopants": {"B": {"effective_coordination_number": 2.92, "oxygen_bond_angstrom": 1.369, "share_of_its_oxygens_on_Si": 0.0, "share_of_its_oxygens_on_Hf": 0.67}, "U": {"effective_coordination_number": 4.01, "oxygen_bond_angstrom": 1.973, "share_of_its_oxygens_on_Si": 0.24, "share_of_its_oxygens_on_Hf": 0.44}}, "Si_O_Si_bridges": 44, "oxygens_on_one_Si": 8, "O_O_bonds": 0}, "structure_from_the_learned_potentials": {"cell_angstrom": [10.5, 10.5, 30.0], "elements": "O O O O Si O O Si Si Si O O Si O O O O Si Si O O O O O Si Si O Si O O O O O Si Si Si O Si Si Si Si O O O O O O Si O O O O O O O O O O Si Si Si O O Si O O Si O O O Si O O O O O Hf O O Hf O O O O Hf O O O O O O O Hf O Hf O Hf O O Hf O O Hf Hf Hf Hf O Hf Hf O O Hf O O Hf O O O O O O Hf Hf O Hf O O O O O Hf Hf Hf O O Hf O Hf O O Hf O O O O O O U O O U O O O B O B O O O O O U O O O O U U O O U O", "tags": "10110100000110001001000101100101011111111000110110010101111011101001000121111222212212211111221112221112111221121212212121112112121222221221122211111111111111111111111111111", "positions_angstrom": [[1.808, 9.287, 10.231], [8.428, 9.501, 7.426], [1.325, 2.635, 9.522], [9.35, 9.168, 14.89], [6.46, 1.243, 5.95], [8.535, 7.454, 11.899], [7.334, 5.438, 5.667], [0.918, 10.482, 6.464], [5.293, 10.36, 8.195], [8.407, 6.592, 6.125], [3.147, 2.494, 6.033], [3.254, 9.028, 18.637], [7.227, 8.021, 11.149], [2.041, 4.934, 6.003], [6.105, 4.55, 7.917], [6.341, 0.931, 7.542], [5.151, 10.363, 9.808], [0.314, 2.493, 8.277], [7.405, 8.448, 8.122], [2.004, 1.427, 11.677], [0.814, 1.424, 7.186], [8.409, 8.034, 5.295], [5.873, 8.886, 7.733], [4.486, 5.212, 10.05], [0.693, 5.272, 6.871], [5.142, 10.226, 11.434], [3.412, 1.561, 13.851], [3.574, 0.929, 6.078], [9.287, 2.164, 8.67], [5.391, 2.782, 9.734], [3.861, 0.274, 7.554], [3.685, 10.012, 12.133], [2.281, 0.068, 5.566], [0.491, 9.381, 9.254], [2.509, 8.077, 11.056], [9.416, 6.068, 11.904], [6.715, 5.452, 13.843], [0.501, 6.542, 9.552], [9.202, 1.428, 10.123], [7.441, 4.093, 13.182], [2.582, 0.544, 12.9], [7.872, 6.982, 7.617], [10.147, 10.115, 5.516], [5.003, 0.852, 5.28], [6.267, 9.115, 11.917], [10.246, 7.963, 9.409], [0.218, 3.897, 7.536], [6.324, 2.282, 10.974], [0.199, 9.664, 17.35], [9.927, 5.966, 6.1], [1.153, 6.205, 8.098], [6.368, 6.662, 10.993], [7.592, 0.254, 5.29], [2.342, 7.765, 12.636], [3.555, 4.084, 8.044], [7.641, 1.439, 10.51], [4.057, 7.814, 10.584], [6.61, 3.578, 11.878], [1.113, 2.648, 11.151], [6.264, 4.364, 6.285], [4.787, 6.419, 11.031], [9.991, 0.016, 9.843], [9.906, 5.656, 10.375], [4.898, 4.13, 8.957], [10.016, 2.241, 11.278], [6.743, 2.852, 5.835], [3.355, 4.049, 6.418], [3.182, 6.261, 14.99], [0.94, 9.397, 7.668], [4.732, 4.597, 5.73], [8.635, 9.6, 5.817], [7.566, 8.626, 9.708], [4.584, 9.474, 22.905], [4.32, 6.048, 12.536], [7.874, 0.852, 16.7], [3.463, 5.47, 18.61], [5.096, 4.406, 17.767], [7.353, 0.728, 24.664], [2.055, 9.473, 22.698], [0.813, 2.475, 24.287], [7.353, 7.731, 24.676], [3.467, 0.825, 21.082], [7.353, 4.224, 24.671], [4.91, 4.229, 24.713], [10.235, 7.947, 18.317], [4.91, 7.723, 24.716], [4.588, 2.477, 22.9], [3.051, 7.657, 20.994], [4.83, 0.746, 17.93], [6.164, 4.499, 21.098], [8.911, 4.29, 16.891], [3.546, 3.904, 21.076], [6.058, 2.475, 24.293], [9.832, 9.474, 22.908], [7.454, 5.999, 20.564], [1.561, 4.047, 11.837], [5.523, 2.781, 21.067], [4.911, 0.727, 24.716], [7.304, 5.984, 22.715], [6.057, 9.474, 24.296], [2.556, 10.296, 16.156], [0.803, 6.348, 19.351], [0.367, 10.337, 15.48], [0.808, 5.975, 24.289], [1.967, 2.222, 20.572], [10.108, 0.481, 19.48], [5.056, 2.741, 19.09], [3.47, 7.725, 23.184], [6.052, 5.976, 24.296], [8.801, 6.387, 18.829], [8.623, 0.493, 21.008], [8.717, 7.727, 23.198], [0.935, 4.146, 17.63], [7.303, 9.476, 22.711], [6.999, 7.087, 17.784], [4.587, 5.977, 22.896], [10.165, 4.229, 24.718], [8.853, 4.556, 20.851], [2.106, 7.728, 24.662], [8.424, 7.761, 21.184], [9.833, 5.979, 22.903], [2.418, 5.775, 20.345], [7.449, 9.44, 20.498], [1.074, 4.044, 20.323], [3.473, 4.226, 23.181], [5.636, 6.09, 16.522], [6.594, 5.288, 18.733], [2.06, 2.478, 22.698], [6.098, 0.874, 20.024], [2.106, 4.222, 24.656], [2.376, 9.568, 20.365], [3.475, 0.725, 23.182], [8.721, 4.227, 23.196], [10.166, 0.727, 24.716], [9.836, 2.479, 22.904], [0.812, 9.473, 24.288], [4.698, 3.928, 14.145], [8.723, 0.726, 23.193], [2.106, 0.723, 24.652], [8.642, 7.778, 16.717], [9.975, 4.497, 19.15], [2.057, 5.982, 22.703], [10.164, 7.723, 24.72], [7.308, 2.481, 22.71], [7.269, 7.922, 14.839], [9.496, 2.404, 18.737], [5.358, 0.574, 15.356], [2.098, 5.298, 16.614], [0.558, 9.042, 19.881], [3.52, 3.845, 16.485], [2.058, 5.716, 13.142], [1.674, 0.96, 19.047], [1.79, 6.675, 10.524], [8.69, 9.383, 18.976], [5.365, 1.348, 18.962], [0.951, 6.88, 16.78], [8.458, 8.336, 15.45], [6.173, 3.125, 16.622], [10.204, 1.653, 15.677], [1.425, 10.322, 13.721], [7.483, 2.946, 14.298], [6.471, 7.743, 19.611], [5.061, 2.321, 14.859], [0.601, 0.952, 21.19], [1.34, 4.637, 14.583], [0.145, 6.41, 12.874], [8.762, 4.745, 12.542], [4.115, 9.577, 16.858], [5.491, 6.856, 14.458], [5.771, 8.727, 17.24], [5.57, 1.219, 11.956], [8.49, 2.524, 16.578], [4.554, 8.421, 14.772]]}, "structure_after_r2SCAN": {"cell_angstrom": [10.5, 10.5, 30.0], "elements": "O O O O Si O O Si Si Si O O Si O O O O Si Si O O O O O Si Si O Si O O O O O Si Si Si O Si Si Si Si O O O O O O Si O O O O O O O O O O Si Si Si O O Si O O Si O O O Si O O O O O Hf O O Hf O O O O Hf O O O O O O O Hf O Hf O Hf O O Hf O O Hf Hf Hf Hf O Hf Hf O O Hf O O Hf O O O O O O Hf Hf O Hf O O O O O Hf Hf Hf O O Hf O Hf O O Hf O O O O O O U O O U O O O B O B O O O O O U O O O O U U O O U O", "tags": "10110100000110001001000101100101011111111000110110010101111011101001000121111222212212211111221112221112111221121212212121112112121222221221122211111111111111111111111111111", "positions_angstrom": [[1.826, 9.287, 10.228], [8.428, 9.501, 7.426], [1.324, 2.638, 9.518], [9.42, 8.986, 14.771], [6.46, 1.243, 5.95], [8.559, 7.423, 11.887], [7.334, 5.438, 5.667], [0.918, 10.482, 6.464], [5.293, 10.36, 8.195], [8.407, 6.592, 6.125], [3.147, 2.494, 6.033], [3.338, 8.914, 18.522], [7.252, 8.023, 11.155], [2.041, 4.934, 6.003], [6.105, 4.55, 7.917], [6.341, 0.931, 7.542], [5.165, 10.373, 9.806], [0.314, 2.493, 8.277], [7.405, 8.448, 8.122], [2.005, 1.415, 11.649], [0.814, 1.424, 7.186], [8.409, 8.034, 5.295], [5.873, 8.886, 7.733], [4.505, 5.231, 10.026], [0.693, 5.272, 6.871], [5.166, 10.23, 11.428], [3.35, 1.503, 13.845], [3.574, 0.929, 6.078], [9.287, 2.164, 8.67], [5.368, 2.766, 9.719], [3.861, 0.274, 7.554], [3.699, 9.994, 12.092], [2.281, 0.068, 5.566], [0.502, 9.381, 9.255], [2.537, 8.088, 11.051], [9.439, 6.041, 11.874], [6.816, 5.339, 13.785], [0.521, 6.544, 9.55], [9.203, 1.416, 10.114], [7.526, 4.002, 13.101], [2.566, 0.5, 12.854], [7.872, 6.982, 7.617], [10.147, 10.115, 5.516], [5.003, 0.852, 5.28], [6.309, 9.142, 11.903], [10.264, 7.962, 9.423], [0.218, 3.897, 7.536], [6.339, 2.268, 10.928], [0.207, 9.534, 17.27], [9.927, 5.966, 6.1], [1.153, 6.205, 8.098], [6.379, 6.671, 11.024], [7.592, 0.254, 5.29], [2.386, 7.738, 12.637], [3.555, 4.084, 8.044], [7.634, 1.386, 10.478], [4.078, 7.813, 10.576], [6.708, 3.586, 11.758], [1.112, 2.639, 11.142], [6.264, 4.364, 6.285], [4.804, 6.42, 11.016], [9.999, 0.01, 9.838], [9.934, 5.636, 10.351], [4.898, 4.13, 8.957], [10.012, 2.237, 11.27], [6.743, 2.852, 5.835], [3.355, 4.049, 6.418], [3.29, 6.094, 14.932], [0.94, 9.397, 7.668], [4.732, 4.597, 5.73], [8.635, 9.6, 5.817], [7.581, 8.61, 9.706], [4.729, 9.119, 22.749], [4.326, 6.001, 12.502], [7.951, 0.634, 16.539], [3.567, 5.174, 18.51], [5.209, 4.125, 17.696], [7.498, 0.373, 24.509], [2.2, 9.117, 22.543], [0.958, 2.119, 24.131], [7.497, 7.375, 24.52], [3.623, 0.484, 20.877], [7.497, 3.868, 24.515], [5.054, 3.873, 24.557], [10.334, 7.649, 18.134], [5.054, 7.367, 24.56], [4.733, 2.121, 22.744], [3.129, 7.312, 20.848], [5.032, 0.444, 17.769], [6.29, 4.154, 20.938], [8.972, 4.091, 16.83], [3.661, 3.574, 20.909], [6.202, 2.12, 24.138], [9.976, 9.119, 22.752], [7.566, 5.696, 20.432], [1.585, 4.036, 11.821], [5.695, 2.427, 20.938], [5.055, 0.372, 24.56], [7.448, 5.628, 22.56], [6.201, 9.119, 24.141], [2.582, 10.071, 16.048], [0.941, 5.996, 19.116], [0.421, 10.176, 15.391], [0.952, 5.62, 24.134], [2.136, 1.924, 20.37], [10.29, 0.193, 19.203], [5.202, 2.437, 18.944], [3.614, 7.369, 23.029], [6.197, 5.62, 24.141], [8.915, 6.126, 18.679], [8.843, 0.158, 20.826], [8.861, 7.371, 23.042], [1.024, 3.886, 17.408], [7.447, 9.121, 22.556], [7.114, 6.861, 17.69], [4.731, 5.622, 22.741], [10.31, 3.873, 24.562], [8.964, 4.252, 20.67], [2.251, 7.373, 24.507], [8.58, 7.423, 21.028], [9.977, 5.623, 22.748], [2.483, 5.413, 20.248], [7.629, 9.128, 20.361], [1.152, 3.726, 20.184], [3.617, 3.871, 23.026], [5.731, 5.841, 16.395], [6.701, 5.048, 18.588], [2.204, 2.122, 22.543], [6.298, 0.589, 19.857], [2.251, 3.866, 24.5], [2.444, 9.214, 20.367], [3.619, 0.37, 23.026], [8.865, 3.872, 23.041], [10.31, 0.371, 24.56], [9.98, 2.123, 22.748], [0.956, 9.117, 24.133], [4.816, 3.789, 13.974], [8.868, 0.371, 23.038], [2.25, 0.368, 24.497], [8.742, 7.504, 16.533], [10.055, 4.199, 18.982], [2.201, 5.626, 22.547], [10.308, 7.368, 24.564], [7.453, 2.125, 22.554], [7.302, 7.801, 14.726], [9.474, 2.148, 18.551], [5.368, 0.413, 15.177], [2.218, 5.113, 16.59], [0.714, 8.708, 19.626], [3.63, 3.674, 16.348], [2.078, 5.712, 13.132], [1.576, 1.124, 18.681], [1.81, 6.68, 10.532], [8.764, 9.008, 18.782], [5.549, 1.06, 18.812], [1.112, 6.755, 16.617], [8.534, 8.143, 15.318], [6.244, 2.886, 16.482], [10.268, 1.488, 15.522], [1.422, 10.191, 13.598], [7.55, 2.795, 14.147], [6.561, 7.46, 19.511], [5.141, 2.169, 14.687], [0.95, 0.393, 20.91], [1.362, 4.616, 14.519], [0.193, 6.412, 12.818], [8.859, 4.696, 12.53], [4.166, 9.364, 16.734], [5.553, 6.689, 14.432], [5.792, 8.412, 17.062], [5.575, 1.24, 11.958], [8.553, 2.315, 16.474], [4.608, 8.273, 14.591]]}, "run_times": ["melt and quench of 2 cells with the learned potential PET-MAD, 64 runs (173 atoms): 2,401 to 6,276 s each on 4 vCPUs (AMD EPYC, Intel Xeon).", "r²SCAN relaxation, 126 runs (173 atoms): 574 to 7,458 s each on 16 vCPUs (AMD EPYC, Intel Xeon).", "HSE06 single point, 4 runs (173 atoms): 693 to 2,666 s each on 16 vCPUs (AMD EPYC, Intel Xeon)."]}